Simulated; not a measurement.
{"formula": "Tl2(IO3)3", "space_group": "P-1", "property": "band gap under pressure", "method": {"name": "r²SCAN, from cells of slightly less and more volume with the shape and atoms relaxed, at 0 K", "program": "dft", "known_error": "In our tests of r²SCAN on nine mostly stiff crystals without moments, the gap's dE/d ln V was on average 1.0 eV from the measured one and its dE/dP 7 meV per GPa, though a soft crystal's error per GPa can be many times that."}, "notes": ["The slopes leave out spin–orbit coupling, which can change them.", "The remaining notes are on the crystal's structure and ground state.", "The gap in r²SCAN is typically 20 to 30% too narrow, by our tests."], "caution": "Some of these results are doubtful; see the notes after them.", "structure": {"cell": {"a": 7.129, "b": 7.147, "c": 10.664, "alpha": 87.61, "beta": 72.51, "gamma": 72.22}, "sites": [["Tl", "1a", 0, 0, 0], ["Tl", "1e", 0.5, 0.5, 0], ["Tl", "2i", 0.1652, 0.0381, 0.5979], ["I", "2i", 0.034, 0.5246, 0.8108], ["I", "2i", 0.4129, 0.4474, 0.3686], ["I", "2i", 0.4463, 0.9645, 0.1926], ["O", "2i", 0.0426, 0.5487, 0.3213], ["O", "2i", 0.081, 0.2112, 0.1817], ["O", "2i", 0.1577, 0.5466, 0.0491], ["O", "2i", 0.2859, 0.1461, 0.8118], ["O", "2i", 0.3219, 0.8375, 0.326], ["O", "2i", 0.3384, 0.5608, 0.61], ["O", "2i", 0.4145, 0.1987, 0.4112], ["O", "2i", 0.4335, 0.827, 0.0536], ["O", "2i", 0.4665, 0.6195, 0.8097]], "relaxed_in": "r²SCAN", "starting_structure": "a calculated one from the Materials Project"}, "values": {"gap_slope_with_pressure_meV_per_GPa": null, "gap_slope_with_log_volume_eV": null, "least_direct_gap_slope_with_log_volume_eV": 1.51, "hydrostatic_bulk_modulus_GPa": 29.6}, "ground_state": {"method": "r²SCAN", "program": "dft", "energy_above_hull_meV_per_atom": 0, "band_gap_eV": 2.27, "band_gap_with_spin_orbit_eV": 2.26, "magnetic_order": "none"}, "notes_on_the_results": {"notes": ["With 2% less and more volume (steps of 0.02 in ln V), and the shape and atoms relaxed, the pressure changes by +0.63 and −0.55 GPa, which is a bulk modulus of 29.6 GPa. Each 1% of volume changes a by 0.29%, b by 0.29% and c by 0.36%, and the angles too.", "The r²SCAN gap changes by −39 meV when squeezed and by +27 meV when stretched. Those make no single slope, as the top of the valence bands moves to another k-point when stretched. The squeezed side alone gives a dE/d ln V of 1.96 eV and the stretched side 1.36, and neither counts as a result.", "The least direct gap changes by −31 meV when squeezed and by +29 meV when stretched, so its dE/d ln V is 1.51 eV and its dE/dP is −51.0 meV per GPa."]}, "run_times": {"this_property": ["r²SCAN relaxation in a fixed cell, 11 runs (28 atoms, 90 k-points): from 26 s (1 step) to 98 s (8 steps) on 16 vCPUs (AMD EPYC), summing to 11 min.", "r²SCAN single point with band energies, 3 runs (28 atoms, 24 k-points): from 15 s (bands at 39 k-points) to 20 s (bands at 56 k-points) on 16 vCPUs (AMD EPYC), summing to 51 s.", "Together these used 3.3 vCPU-hours."]}}